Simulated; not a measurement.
{"formula": "La2NiPdN", "space_group": "P4/mmm", "property": "optical response and colour of a metal", "method": {"name": "r²SCAN", "program": "dft", "known_error": "In our tests on 21 metals, its reflectance near 633 nm missed the measured one by 4 percentage points in the median, but by 19 to 28 in copper, TiN and AuAl₂, and in an earlier test by 38 in VN."}, "notes": ["The spectrum is that of independent particles, without local fields or spin–orbit coupling. The free electrons' damping isn't calculated, but taken as 0.1 eV. The transitions between bands are smeared by 0.1 eV, and their lifetimes, which would smooth peaks and dips, are left out.", "A reflectance is a flat surface's at normal incidence, and the colour is that of its mirror reflection in daylight. They and ε are means over polarisations. The film is free-standing and has that mean ε, and the sunlight is AM1.5G. The sphere is far smaller than the wavelength, and a value for a range is a mean over photon energy.", "These are the figures of the magnetic order that is given, and can change much with that order. The plasma energy and colour can be far off if the moments are false. r²SCAN misplaces the f levels of La, so the transitions from or to them are unreliable.", "The lowest plasmon is taken as the first energy at which ε₁ rises through zero with an ε₂ under 2, or under 5 if that zero is sharp. The strongest peak of energy loss can lie far higher."], "caution": "The crystal's structure or ground state is in some doubt; see the notes after the results.", "values": {"unscreened_plasma_energy_of_free_electrons_eV": 3.96, "least_unscreened_plasma_energy_over_polarisations_eV": 3.68, "polarisation_of_plasmon_and_onset": "along c", "lowest_plasmon_eV": 7.62, "interband_onset_eV": null, "reflectance_percent": {"450 nm": 45, "550 nm": 51, "633 nm": 52, "650 nm": 51}, "permittivity_at_633_nm": {"ε1": 1.9, "ε2": 20}, "interband_ε2": {"0.5 eV": 22, "0.75 eV": 20, "1 eV": 14, "1.25 eV": 12, "1.5 eV": 15, "2 eV": 19, "3 eV": 8.9, "5 eV": 6.6}, "colour_CIELAB": {"L*": 76, "a*": -1, "b*": 5, "C*": 6}, "sunlight_absorbed_by_an_opaque_piece_percent": 50, "daylight_through_a_10_nm_film_percent": 28, "width_of_hyperbolic_range_eV": 0.0, "absorption_of_a_small_sphere_in_water_um2_per_um3": {"400 to 700 nm": 20, "700 to 1350 nm": 7.2}, "mean_interband_ε2_from_800_to_2500_nm": 16}, "structure": {"cell": {"a": 5.187, "c": 3.676}, "sites": [["La", "2e", 0, 0.5, 0.5], ["Ni", "1a", 0, 0, 0], ["Pd", "1c", 0.5, 0.5, 0], ["N", "1b", 0, 0, 0.5]], "relaxed_in": "r²SCAN", "starting_structure": "a calculated one from the Alexandria database"}, "ground_state": {"method": "r²SCAN", "program": "dft", "energy_above_hull_meV_per_atom": 98, "magnetic_order": "ferromagnetic"}, "notes_on_the_results": {"notes": ["The free electrons' plasma energy is 3.96 eV (3.7 across c and 4.5 along c). The plasmon is given for light polarised along c, where the crystal conducts best. That polarisation's ε₁ first rises through zero at 1.28 eV, but with an ε₂ of 18 that is too damped to count as a plasmon. The lowest zero that is sharp, or has little loss, is the plasmon at 7.62 eV. By axis, the lowest plasmons are: none under 8 eV (a zero at 1.08 eV is too damped) across c and 7.62 eV (a zero at 1.28 eV is too damped) along c.", "Up to 8 eV, the mean ε₂ of the transitions between bands has local peaks of 20 at 1.9 eV and 8.9 at 4.5 eV. For light polarised along c, the ε₂ of the transitions between bands is already over 1 at 0.3 eV, the lowest energy that is looked at, so no onset is given. A clear window, in which it stays under 1 just above the plasmon, is looked for only where the plasmon lies under 5 eV.", "The absorption of a small sphere of it in water has no strong, clear peak between 0.5 and 5 eV, but rises to 65 μm² per μm³ by 5 eV. The sphere's plasmon needs ε₁ near −3.5 and a small ε₂.", "From 4.40 eV to 5.23 eV, ε₁ is negative for one polarisation and positive for another, and that is the widest of several such stretches. But to count as hyperbolic it has to be larger in size than ε₂ in both, and no such range is 0.05 eV wide. Within that stretch it comes nearest at 4.55 eV, where ε is 1.6 + 8.3i across c and −1.9 + 9.9i along c.", "The remaining notes are on the crystal's structure and ground state.", "DFT often gives a metal weak moments that the real one lacks, so this one's may not be real."]}, "run_times": {"this_property": ["r²SCAN single point with independent-particle optics (5 atoms, 896 k-points, 448-point k-mesh for the optics, 97 bands, k·p interpolation between the k-points, spin-polarised): 80 s on 4 vCPUs (AMD EPYC)."]}}